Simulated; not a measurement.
{"formula": "Hf2TiNi3PdAs4", "space_group": "Pm", "property": "Bader charges", "method": {"name": "r²SCAN, with Bader's analysis of the density", "program": "our DFT code", "known_error": "In our tests on over 100 crystals, our DFT code's and VASP's mean charges of an element differed by 0.01 e in the median, and by about 0.3 e at most, in perchlorates, where our DFT code's match a calculation with all the electrons."}, "notes": ["Sites are numbered by element in the order of the structure's list, and are given only where an element's atoms differ by 0.05 e or more.", "A Bader charge is not an oxidation state: in a salt it's usually smaller, and in an alloy it also counts how the atoms share the space.", "Our own script averages the atoms' charges, and gives any maximum of the density on a bond between two like atoms of a non-metal or metalloid to those atoms.", "Electrons between the atoms, as in an electride, count as an atom's unless the density has a maximum there.", "The values leave out spin–orbit coupling."], "values": {"mean_charges_e": {"Hf": 1.7, "Ti": 1.42, "Ni": -0.22, "Pd": -0.47, "As": -0.92}, "charges_of_unlike_sites_e": {"Hf1": 1.65, "Hf2": 1.74, "Ni1": -0.18, "Ni2": -0.24, "Ni3": -0.23, "As1": -0.7, "As2": -0.92, "As3": -1.11, "As4": -0.96}, "mean_basin_volumes_Å3": {"Hf": 13.3, "Ti": 10.4, "Ni": 12.7, "Pd": 18.5, "As": 20.4}}, "structure": {"cell": {"a": 6.382, "b": 3.77, "c": 7.282, "beta": 90.38}, "sites": [["Hf", "1a", 0, 0, 0], ["Hf", "1b", 0.0702, 0.5, 0.3841], ["Ti", "1a", 0.5133, 0, 0.8791], ["Ni", "1a", 0.9097, 0, 0.6325], ["Ni", "1b", 0.1541, 0.5, 0.7496], ["Ni", "1b", 0.6964, 0.5, 0.1276], ["Pd", "1a", 0.3932, 0, 0.2657], ["As", "1a", 0.297, 0, 0.5939], ["As", "1a", 0.7785, 0, 0.3221], ["As", "1b", 0.3027, 0.5, 0.0504], ["As", "1b", 0.7746, 0.5, 0.7944]], "relaxed_in": "r²SCAN", "starting_structure": "a calculated one from the Open Quantum Materials Database"}, "ground_state": {"method": "r²SCAN", "program": "our DFT code", "energy_above_hull_meV_per_atom": 9, "magnetic_order": "none"}, "run_times": {"this_property": ["Our DFT code, r²SCAN single point with Bader charges (11 atoms, 500 k-points): 39 s on 16 vCPUs (AMD EPYC)."]}}